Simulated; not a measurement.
{"fragment": "CH3C(O)CHCCH2", "formula": "C5H6O", "face": "RuAl(110)", "about": "Part of a network of reactions for the thermal atomic layer deposition of RuAl on itself. The slab was cut from the crystal at rev-vdW-DF2's lattice (a = 2.993 Å), and is 6.3 Å thick, with its lowest 50% of atoms held and Al and Ru outermost. In rev-vdW-DF2 its surface energy is 42% above that of the lowest face that was tried, (100), at chemical potentials midway between those of the film's equilibria with its two neighbouring solids. In rev-vdW-DF2's tests of this slab with Cl, CO and an adatom, a finer k-mesh than the energies' moved an energy of adsorption by up to 0.007 eV (0.4%), a wider cell (where the site was the same) by 0.01 eV (0.6%), and more held layers by 0.05 eV (2.7%), where the percentages are of those energies' mean size. The clean slab has no moment in rev-vdW-DF2, but r²SCAN+rVV10 has a magnetic state that is 1 meV an atom lower, which isn't used.", "method": "Plane-wave PAW DFT. rev-vdW-DF2 made the structures and vibrations, from starts that learned potentials proposed, and r²SCAN+rVV10, optB88-vdW and RPBE are single points on those structures. optB88-vdW is close kin to rev-vdW-DF2, so their agreement shows little, and RPBE has no dispersion, so it binds large fragments too weakly. A star marks what is adsorbed. Each fragment is alone in its cell on a clean face, where a film that grows is crowded and rough. Energies are electronic, with no zero-point energy unless they say so. The slab is Al32Ru32, with its lowest 32 atoms held, in a cell of 1.01 nm² by 22.5 Å, with a dipole correction. Its k-mesh is 2×2 shifted for structures and 3×3 for energies, which are extrapolated from a Gaussian smearing of 0.2 eV. Each energy had a search for lower electronic states. rev-vdW-DF2's also tested for a magnet, and the other methods have spin only where it found one. Free molecules and solids were relaxed in rev-vdW-DF2 too, in cells and meshes of their own, and each method has one cutoff for them and the slab. Atoms count as bonded within 1.22 times the sum of their covalent radii plus 0.1 Å, and hollows of different stacking aren't told apart. Wavenumbers are with the slab held still, so by the reduced mass the stretch of a bond to one of its atoms is too low, by up to about half where that atom is much the lighter.", "search": "The learned potential PET-MAD relaxed 112 starts, which were made by docking it at random sites. It then tried 96 changes to the lowest. Another learned potential relaxed 144 more starts. DFT relaxed 5 of the proposed structures.", "known_errors": ["Against 9 binding energies of H, O and small molecules on Ru, Rh and Ir, derived from measurements, the mean absolute error was 0.33 eV (29% of the mean size) in rev-vdW-DF2, 0.49 (43%) in r²SCAN+rVV10, 0.33 (29%) in optB88-vdW and 0.29 (25%) in RPBE. In rev-vdW-DF2, all of them were too strong. RPBE's error is mostly that of NH₃ and two alkanes, which it binds too weakly or not at all. In rev-vdW-DF2, 7 differences between them of over 0.2 eV (0.61 on average) were 25% off, and 100% had the right sign. So rev-vdW-DF2 missed our pass mark (0.2 eV and 25%, with differences under 50% off and 85% right in sign). Trends between faces are barely tested. No measured case had a halogen, a precursor or a large ligand, or was on Mo or a compound.", "A random 75 early fragments were searched again, about three times as hard and from another seed. In rev-vdW-DF2 that found a state over 0.1 eV lower (3% of a mean formation energy) in 6 of them, by at most 0.8 eV. The larger ones among them had had about 50 to 65 starts on PET-MAD, where later ones have 112."], "first_starts_that_became_something_else_on_PET-MAD": {"CH3C(O)CHCCH* + H*": 1}, "adsorption_energy_eV": {"reaction": "CH3C(O)CHCCH2(g) → CH3C(O)CHCCH2*", "rev-vdW-DF2": -3.3, "r²SCAN+rVV10": -3.69, "optB88-vdW": -3.17, "RPBE": -1.74, "range": "1.95 eV, 66% of their mean size (0.52 eV without RPBE)", "signs": "agree"}, "formation_energy_eV": {"reaction": "5 CH4(g) + H2O(g) → CH3C(O)CHCCH2* + 8 H2(g)", "rev-vdW-DF2": 3.97, "r²SCAN+rVV10": 4.42, "optB88-vdW": 3.97, "RPBE": 6.02, "range": "2.05 eV, 45% of their mean size (0.45 eV without RPBE)", "signs": "agree"}, "desorption": {"about": "Whole, by detailed balance with an ideal gas, assuming that every collision sticks with no barrier, on 15 sites a nm². It may react sooner. The adsorbate's atoms vibrate harmonically on a rigid slab, with imaginary modes and those under 50 cm⁻¹ raised to that, which understates the entropy of what is loosely bound.", "°C": [200, 300, 400], "rev-vdW-DF2_zero_point_change_on_adsorbing_eV": 0.03, "free_energy_of_adsorption_at_10_Pa_eV": {"rev-vdW-DF2": [-1.78, -1.46, -1.15], "r²SCAN+rVV10": [-2.17, -1.85, -1.54], "optB88-vdW": [-1.65, -1.34, -1.03], "RPBE": [-0.22, 0.1, 0.41]}, "log10_rate_constant_per_s": {"rev-vdW-DF2": [-15.0, -9.0, -4.8], "r²SCAN+rVV10": [-19.1, -12.4, -7.7], "optB88-vdW": [-13.6, -7.8, -3.8], "RPBE": [1.6, 4.7, 6.9], "range": [20.7, 17.1, 14.6], "range_without_RPBE": [5.5, 4.6, 3.9]}}, "in_rev-vdW-DF2": {"bonded": "C to 1 Ru (×2); C to 2 Ru; O to 1 Al and 1 Ru", "bonds_to_the_slab_Å": {"C1–Ru(s)": [2.2], "C4–Ru(s)": [2.07, 2.09], "C5–Ru(s)": [2.33], "O12–Al(s)": [1.88], "O12–Ru(s)": [2.38]}, "own_bonds_Å": {"C1–C4": 1.44, "C4–C5": 1.44, "C5–C7": 1.4, "C7–C8": 1.49, "C7–O12": 1.33}, "bader_charge_e": -1.21, "bader_charges_e": {"C1": -0.21, "C4": -0.38, "C5": -0.08, "C7": 0.6, "C8": 0.01, "O12": -1.3}, "work_function_eV": {"clean": 4.91, "with_it": 4.17}, "d_band_centre_of_the_bonded_atoms_when_clean_eV": -0.83, "largest_move_of_a_slab_atom_Å": 0.22, "wavenumbers_cm-1": "62 97 136 164 174 218 257 301 339 385 428 489 547 618 662 827 865 894 958 993 995 1010 1183 1289 1323 1349 1403 1413 1424 1469 2825 2908 2965 2995 3036 3044", "poses_and_their_eV_above_it_on_the_structures_mesh": [["C to 1 Ru (×2); C to 2 Ru; O to 1 Al and 1 Ru", 0.0], ["C to 1 Al and 1 Ru (×2); C to 1 Ru (×2); O to 1 Al and 1 Ru", 0.1], ["C to 1 Ru; C to 2 Ru; C to 1 Al; O to 1 Al and 1 Ru", 0.17], ["C to 1 Ru (×2); C to 2 Ru; C to 1 Al and 1 Ru; O to 1 Al and 1 Ru", 0.35]], "structure_Å": "C1 0.00 0.00 2.04; H2 0.82 -0.74 2.06; H3 0.07 0.68 2.90; C4 -1.32 -0.37 1.60; C5 -2.47 -0.81 2.36; H6 -2.27 -1.55 3.14; C7 -3.77 -0.27 2.36; C8 -4.82 -0.76 3.30; H9 -4.52 -1.67 3.83; H10 -5.04 0.04 4.03; H11 -5.76 -0.95 2.74; O12 -4.10 0.77 1.61; Ru(s) -0.63 0.91 0.13; Ru(s) -2.26 -1.57 0.17; Al(s) -3.18 0.98 -0.02; Ru(s) -5.83 0.95 -0.01"}, "run_times": ["a search for a fragment's poses with the learned potential PET-MAD (76 atoms): 534 s on 16 vCPUs (AMD EPYC).", "relaxations with a learned potential, and not DFT (76 atoms): 26 s on one shared H100.", "rev-vdW-DF2 relaxation of a slab, 6 runs (64 to 76 atoms): 22 to 189 s each on 16 vCPUs (AMD EPYC, Intel Xeon).", "rev-vdW-DF2 single point on a slab, with a search for lower electronic states, 3 runs (64 to 76 atoms): 40 to 566 s each on 16 vCPUs (Intel Xeon).", "r²SCAN+rVV10 single point on a slab, with a search for lower electronic states, 2 runs (64 to 76 atoms): 60 to 125 s each on 16 vCPUs (AMD EPYC, Intel Xeon).", "optB88-vdW single point on a slab, with a search for lower electronic states, 2 runs (64 to 76 atoms): 53 to 61 s each on 16 vCPUs (Intel Xeon).", "RPBE single point on a slab, with a search for lower electronic states, 2 runs (64 to 76 atoms): 22 to 30 s each on 16 vCPUs (AMD EPYC, Intel Xeon).", "rev-vdW-DF2 force constants of an adsorbate by finite differences in the DFT code, 2 runs (76 atoms): 318 to 690 s each on 16 vCPUs (AMD EPYC, Intel Xeon)."]}